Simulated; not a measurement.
{"reaction": "OsCp2 + H2O → OsCp(OH) + CpH", "what": "Exchange of Cp in bis(cyclopentadienyl)osmium with H2O, in the gas", "ligands": {"Cp": "cyclopentadienyl", "OH": "hydroxo"}, "about": "Each species is calculated as one uncharged molecule in vacuum, in its lowest form found, whatever its form in a real solid, liquid or vapour. Molecules are chosen to fill series, and some have never been made.", "series": ["Exchange of Cp in MCp2 with H2O, in the gas", "Exchange of Cp in OsCp2 with a co-reactant, in the gas"], "method": {"program": "The DFT code, in Gaussian basis sets, with all electrons and scalar relativity (X2C).", "structures": "Shapes, conformers and spins were searched with the learned potential OrbMol-v2. The lowest few of each spin were then relaxed in PBE0-D3(BJ), which also gave the harmonic vibrations. That used x2c-TZVPPall on C and H, and the energies' basis on other atoms.", "energies": "Single points on those structures, each with a search for lower electronic states, in x2c-TZVPPall (quadruple zeta from K on) with added diffuse functions, and with no counterpoise correction. Open shells are unrestricted, and so is a singlet where that lowers it. Each species has the spin that is lowest in ωB97M-V, which is the main method. ωB97M(2) is a double hybrid. Its second-order term can fail badly for a partly filled d shell, above all in the first row.", "CCSD(T)": "On restricted Hartree–Fock orbitals, in x2c-TZVPPall, plus MP2's change on going to x2c-QZVPPall with added diffuse functions. Hf to Hg instead have cc-pwCVTZ-PP and cc-pwCVQZ-PP, with core potentials. The valence is correlated, with any shells just under it, and the rest is frozen. It isn't extrapolated to a complete basis.", "thermal_terms": "An ideal gas at 1 bar, of rigid rotors with PBE0-D3(BJ)'s unscaled harmonic vibrations. The entropy of modes under about 100 cm⁻¹ is damped by Grimme's formula. Only one conformer counts, so entropies and free energies of floppy molecules are rough. All the methods share these terms, and the spin–orbit shift.", "charges_and_bond_orders": "Intrinsic charges and spin populations come from the DFT code's own form of intrinsic atomic orbitals, and bond orders are Wiberg–Mayer indices in similar orbitals.", "spin_orbit_coupling": "Its shift is that of self-consistent two-component PBE0, in a triple-zeta basis with spin–orbit core potentials on heavy atoms. A light degenerate radical has its first-order lowering instead, and a free F, Cl or Br atom has its hydride's shift plus that lowering (an atom's from the DFT code's built-in PBE atom)."}, "check_against_measurements": "This reaction counts as unchecked, as the check had too few cases like it. On 30 measured exchange enthalpies (nearly all the mean, per ligand, of replacing all of a centre's halides, methyls or hydrides with HF or water), ωB97M-V is off by a mean of 5 kJ/mol (11%), and passes the marks that were set beforehand.", "check_of_the_search": "Of 139 random reactions that were searched again, with 2.5 times the effort and other random starts, 0 of 263 species and 2 of 32 saddles came out over 4 kJ/mol lower. The largest fall in a barrier was 41 kJ/mol (13%). The reaction enthalpies moved by a mean of 0.1 kJ/mol (0.04%). That leaves out 1 whose repeat hadn't ended.", "products_less_reactants": {"enthalpy_at_298_K_kJ_per_mol": {"ωB97M-V": 267.1, "PBE0-D3(BJ)": 267.3, "r²SCAN-D4": 243.2, "ωB97M(2)": 286.0, "CCSD(T)": 264.4}, "agreement": "The 5 values agree on its sign. They span 43 kJ/mol, or 16% of ωB97M-V's.", "its_parts_kJ_per_mol": {"ωB97M-V electronic energy": 272.1, "spin–orbit shift": -1.4, "PBE0-D3(BJ) zero-point energy": -3.1, "heating to 298 K": -0.5}, "PBE0-D3(BJ)_entropy_at_298_K_J_per_mol_K": 68, "ωB97M-V_Gibbs_energy_at_1_bar_kJ_per_mol": {"298 K": 247, "500 K": 234, "700 K": 222}, "D3(BJ)_dispersion's_part_of_PBE0's_value_kJ_per_mol": 12.9}, "barrier": {"path": "One step, in the reactant's spin, in which one molecule of the co-reactant binds to the centre, and passes a hydrogen to the leaving ligand's donor atom. No other mechanism was searched, and one may be faster. Any complex of the two reactants isn't calculated here. Where a Lewis acid meets a base such as NH3 or H2O, the barrier from their complex can be higher by 100 kJ/mol or more.", "search": "It's the lowest found in 24 tries with the learned potential OrbMol-v2, refined in PBE0-D3(BJ). Only the potential's own saddle, which lies close by, was followed downhill to both sides.", "check_against_measurements": "This kind of step is unchecked, as the check had no such case. A check on 9 measured activation energies (of β-hydride elimination from alkyls of B, Al and Ga, and of the decay of SiH4, Si2H6 and GeH4) missed its marks, as only 5 gave a saddle in PBE0. With ωB97M-V added for such saddles, 9 of the same cases give one, and ωB97M-V is off by a mean of 10 kJ/mol (6.3%), and most on Si2H6, whose saddle lies under its products. Its changes between like molecules are 83% off, and too few are clear for a verdict.", "notes": ["In enthalpy the saddle lies below the separate products, so parting those takes more than this barrier."], "from_the_separate_reactants_to_the_saddle_without_tunnelling": {"enthalpy_at_298_K_kJ_per_mol": {"ωB97M-V": 226.6, "PBE0-D3(BJ)": 207.5, "r²SCAN-D4": 180.4, "ωB97M(2)": 225.8, "CCSD(T)": 223.0}, "agreement": "The 5 values agree on its sign. They span 46 kJ/mol, or 20% of ωB97M-V's.", "its_parts_kJ_per_mol": {"ωB97M-V electronic energy": 239.4, "spin–orbit shift": -2.5, "PBE0-D3(BJ) zero-point energy": -5.4, "heating to 298 K": -4.9}, "PBE0-D3(BJ)_entropy_at_298_K_J_per_mol_K": -130, "ωB97M-V_Gibbs_energy_at_1_bar_kJ_per_mol": {"298 K": 265, "500 K": 292, "700 K": 319}, "D3(BJ)_dispersion's_part_of_PBE0's_value_kJ_per_mol": -10.8}, "saddle_in_PBE0-D3(BJ)": {"imaginary_wavenumber_cm⁻¹": 1193, "breaking": [{"bond": "O–H", "length_Å": 1.297, "order": 0.35}, {"bond": "Os–C", "length_Å": 2.916, "order": 0.04}], "forming": [{"bond": "C–H", "length_Å": 1.318, "order": 0.47}, {"bond": "Os–O", "length_Å": 2.086, "order": 0.44}], "moving_hydrogen's_intrinsic_charge_e": 0.28, "centre's_intrinsic_charge_e": 0.77, "atoms_Å": "Os 0.000 0.000 0.000; C 1.095 -1.394 -1.295; C 0.568 -0.283 -2.042; C 1.139 0.915 -1.505; C 2.013 0.544 -0.418; C 1.989 -0.886 -0.330; H 0.849 -2.433 -1.443; H -0.113 -0.350 -2.875; H 0.978 1.919 -1.867; H 2.638 1.211 0.153; H 2.487 -1.476 0.424; C -2.162 0.646 1.847; C -2.677 -0.451 1.095; C -2.380 -0.311 -0.256; C -1.795 0.990 -0.479; C -1.509 1.501 0.824; H -2.671 1.044 2.719; H -3.149 -1.323 1.530; H -2.658 -1.011 -1.030; H -1.803 1.527 -1.418; H -1.193 2.517 1.013; O 0.045 -0.521 2.019; H -1.114 -0.012 2.299; H 0.661 0.070 2.456"}}, "rates": {"method": "Transition-state theory for this one path, with no tunnelling or recrossing, for a free precursor molecule in 100 Pa of the co-reactant. It's capped where the step or its reverse would outrun the collisions of hard spheres 5 Å across. Where the two bind by over about 90 kJ/mol, most of the precursor can be held as their complex, and reacts more slowly than this. It's the forward rate alone, in the high-pressure limit, so a small molecule at a reactor's pressure can be far slower, and a surface far faster. The rates aren't checked against measurements, and an error of 10 kJ/mol changes one 8-fold at 300 °C. The methods share their entropies, whose error can be tenfold too, and isn't in the spread.", "200 °C": {"log10_of_the_rate_per_s": {"ωB97M-V": -21.9, "PBE0-D3(BJ)": -19.7, "r²SCAN-D4": -16.8, "ωB97M(2)": -21.8, "CCSD(T)": -21.5}, "spread_across_methods_in_powers_of_ten": 5.1, "in_ωB97M-V": {"set_by": "the saddle", "ΔH_kJ_per_mol": 227, "log10_of_the_prefactor_of_exp(−ΔH/RT)_per_s": 3.2}}, "300 °C": {"log10_of_the_rate_per_s": {"ωB97M-V": -17.4, "PBE0-D3(BJ)": -15.7, "r²SCAN-D4": -13.2, "ωB97M(2)": -17.4, "CCSD(T)": -17.1}, "spread_across_methods_in_powers_of_ten": 4.2, "in_ωB97M-V": {"set_by": "the saddle", "ΔH_kJ_per_mol": 227, "log10_of_the_prefactor_of_exp(−ΔH/RT)_per_s": 3.3}}, "400 °C": {"log10_of_the_rate_per_s": {"ωB97M-V": -14.3, "PBE0-D3(BJ)": -12.8, "r²SCAN-D4": -10.7, "ωB97M(2)": -14.2, "CCSD(T)": -14.0}, "spread_across_methods_in_powers_of_ten": 3.6, "in_ωB97M-V": {"set_by": "the saddle", "ΔH_kJ_per_mol": 228, "log10_of_the_prefactor_of_exp(−ΔH/RT)_per_s": 3.4}}}, "species": [{"species": "OsCp2", "name": "bis(cyclopentadienyl)osmium", "formula": "C10H10Os", "spin": "singlet", "spins_tried": ["singlet", "triplet", "quintet"], "starts_relaxed": {"by the learned potential": 46, "by DFT, until clearly higher": 3}, "in_PBE0-D3(BJ)": {"bonds_to_the_centre": [{"ligand": "Cp", "count": 2, "binds": "by 5 of its 5 possible donor atoms", "distances_Å": {"Os–C": [2.174, 2.174, 2.174, 2.174, 2.174]}, "sum_of_those_bonds'_orders": 1.9, "ligand's_intrinsic_charge_e": -0.31}], "angles_degrees": {"Cp–Os–Cp": [180]}, "centre's_charge_e": {"intrinsic": 0.61, "Bader": 0.72}, "dipole_moment_D": 0.0, "highest_filled_level_eV": -5.81, "orbital_gap_eV": 5.66, "zero_point_energy_kJ_per_mol": 445.9, "entropy_at_298_K_J_per_mol_K": 366, "strongest_harmonic_infrared_bands_[cm⁻¹,km/mol]": [[450, 34], [845, 55], [1024, 33], [1138, 36], [3263, 25]], "atoms_Å": "Os 0.000 0.000 0.000; C 1.322 -1.629 -0.571; C 1.160 -0.745 -1.681; C 1.658 0.538 -1.300; C 2.127 0.447 0.045; C 1.920 -0.892 0.496; H 1.053 -2.673 -0.547; H 0.748 -1.005 -2.642; H 1.687 1.416 -1.924; H 2.573 1.246 0.616; H 2.182 -1.282 1.466; C -1.357 0.014 1.698; C -1.955 -0.716 0.626; C -2.113 0.174 -0.479; C -1.614 1.454 -0.091; C -1.147 1.355 1.255; H -1.120 -0.374 2.675; H -2.248 -1.753 0.652; H -2.547 -0.074 -1.435; H -1.605 2.342 -0.702; H -0.723 2.156 1.839"}}, {"species": "H2O", "name": "water", "formula": "H2O", "smiles": "O", "spin": "singlet"}, {"species": "OsCp(OH)", "name": "(cyclopentadienyl)(hydroxo)osmium", "formula": "C5H6OOs", "spin": "singlet", "spins_tried": ["singlet", "triplet", "quintet"], "starts_relaxed": {"by the learned potential": 46, "by DFT, until clearly higher": 4}, "in_PBE0-D3(BJ)": {"bonds_to_the_centre": [{"ligand": "Cp", "count": 1, "binds": "by 5 of its 5 possible donor atoms", "distances_Å": {"Os–C": [2.12, 2.121, 2.128, 2.129, 2.133]}, "sum_of_those_bonds'_orders": 2.59, "ligand's_intrinsic_charge_e": -0.16}, {"ligand": "OH", "count": 1, "distances_Å": {"Os–O": 1.816}, "bond_order": 0.92, "relaxed_force_constant_N_per_m": 423, "ligand's_intrinsic_charge_e": -0.36}], "angles_degrees": {"Cp–Os–O": [178]}, "centre's_charge_e": {"intrinsic": 0.52, "Bader": 0.83}, "dipole_moment_D": 0.19, "highest_filled_level_eV": -5.53, "orbital_gap_eV": 4.92, "zero_point_energy_kJ_per_mol": 255.7, "entropy_at_298_K_J_per_mol_K": 350, "strongest_harmonic_infrared_bands_[cm⁻¹,km/mol]": [[372, 47], [477, 46], [736, 122], [881, 33], [3923, 198]], "atoms_Å": "Os 0.000 0.000 0.000; C 0.816 -1.931 0.320; C 1.407 -1.010 1.237; C 2.078 -0.004 0.481; C 1.905 -0.301 -0.902; C 1.124 -1.492 -1.004; H 0.219 -2.790 0.580; H 1.329 -1.048 2.311; H 2.593 0.853 0.885; H 2.268 0.290 -1.727; H 0.801 -1.961 -1.919; O -1.549 0.946 -0.042; H -2.413 1.346 -0.100"}}, {"species": "CpH", "name": "cyclopentadiene", "formula": "C5H6", "smiles": "C1=CCC=C1", "spin": "singlet"}], "run_times": ["search over shapes, conformers and spins, with the learned potential OrbMol-v2, 4 runs (3 to 21 atoms): 13 to 241 s each on 4 vCPUs (AMD EPYC, Intel Xeon).", "PBE0-D3(BJ) relaxations and vibrations, in the DFT code (21 atoms): 603 s on 16 vCPUs (AMD EPYC).", "single points in four functionals, with PBE0's charges and bond orders, in the DFT code, 2 runs (21 to 24 atoms): 162 to 520 s each on 16 vCPUs (AMD EPYC).", "PBE0-D3(BJ) relaxations and vibrations, in the DFT code, 2 runs (3 to 11 atoms): 7 to 23 s each on 4 vCPUs (AMD EPYC).", "single points in four functionals, with PBE0's charges and bond orders, in the DFT code, 2 runs (3 to 11 atoms): 13 to 40 s each on 4 vCPUs (AMD EPYC).", "PBE0-D3(BJ) relaxations and vibrations, in the DFT code (13 atoms): 745 s on 8 vCPUs (AMD EPYC).", "single points in four functionals, with PBE0's charges and bond orders, in the DFT code (13 atoms): 439 s on 8 vCPUs (AMD EPYC).", "PBE0 single points without and with spin–orbit coupling, in the DFT code, 2 runs (21 to 24 atoms): 28 to 46 s each on 8 vCPUs (AMD EPYC).", "CCSD(T) in a triple-zeta basis, and MP2 in a quadruple-zeta one, in the DFT code, 2 runs (21 to 24 atoms): 30 to 45 s each on one H200.", "PBE0 single points without and with spin–orbit coupling, in the DFT code, 3 runs (3 to 13 atoms): 3 to 27 s each on 4 vCPUs (AMD EPYC).", "CCSD(T) in a triple-zeta basis, and MP2 in a quadruple-zeta one, in the DFT code (3 atoms): 3 s on 4 vCPUs (AMD EPYC).", "CCSD(T) in a triple-zeta basis, and MP2 in a quadruple-zeta one, in the DFT code (13 atoms): 287 s on 16 vCPUs (AMD EPYC).", "CCSD(T) in a triple-zeta basis, and MP2 in a quadruple-zeta one, in the DFT code (11 atoms): 24 s on 8 vCPUs (AMD EPYC).", "search for the saddle point, with the learned potential OrbMol-v2 (24 atoms): 948 s on 4 vCPUs (AMD EPYC).", "PBE0-D3(BJ) saddle search and vibrations, in the DFT code (24 atoms): 532 s on 16 vCPUs (AMD EPYC)."]}